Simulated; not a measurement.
{"material": "amorphous Si₀.₈Y₀.₂O₁.₆₃N₀.₁₈ on GaN", "family": "amorphous insulators on GaN and silicon carbide", "design": {"channel": "GaN", "host": "Si", "guest": "Y", "share": 0.2, "nitrogen": 0.1}, "what": "one cell of amorphous Si₀.₈Y₀.₂O₁.₆₃N₀.₁₈", "formula": "Y8N8O64Si32", "method": "Quenched from the melt with the learned potential PET-MAD, which also gave the vibrations, and relaxed with its cell in r²SCAN (our DFT code). The gap with vibrations is from one snapshot, so its difference from the gap at rest is noisy. A gap is at Γ. It passes over one filled level for every 20 anions, and up to as many empty ones that are spread over fewer than ten atoms. The optical permittivity is from r²SCAN in VASP.", "check_against_measurements": {"summary": "Barriers for holes were compared with 18 photoemission values from three groups, mostly of simple oxides on GaN. A change of insulator within one group's values was 0.63 eV off, against 1.03 eV for predicting no change, but among the metal oxides alone it was hardly better than predicting no change. Barriers for electrons failed the same check (1.6 eV off, no better than no change), and oxynitrides, the interface's own dipole and the other properties are unchecked.", "properties": {"barrier for holes": {"bar": "missed, with an error in a change of 0.63 eV, where 0.5 was allowed and predicting no change gives 1.03", "least_change_taken_as_resolved": "0.65 eV"}}, "failed": {"barrier for electrons": "an error in a change of 1.63 eV, against a bar of 0.50 and 1.60 for predicting no change"}}, "known_limit": "Against 12 measured cases on GaN and SiC, ten of this method's conduction edges were within about 0.8 eV, as often high as low. MgO's was about 3 eV too low, and that of an oxide of Al and Ti 1.5 eV too high. So a change in the barrier for electrons between insulators was no better than predicting none.", "caveats": ["By our own rule, a cell is partly crystallised if its cations' strongest Bragg peak is over half a perfect crystal's. Glassy ones have 0.15 to 0.4 of it, and some lie between.", "The hybrid's gaps of these glasses can miss those of real films by about 2 eV either way. Silica's is 9.9 eV against a measured 8.9 (Afanas'ev and Stesmans, 2000), and MgO's barriers on GaN are 2.3 eV for holes and 0.1 for electrons, against a measured 1.2 and 2.8 (Supardan and colleagues, 2019)."], "quench_ps": 13.8, "partly_crystallised": false, "density_g_cm3": 2.794, "optical_permittivity_zz": 2.54, "gap_ev": {"r2scan": 4.649, "hse06": 5.642, "dielectric_dependent_pbe0": 7.758, "dielectric_dependent_pbe0_with_vibrations": 7.777}, "cations": {"Si": {"anions_around": 4.0, "median_bond_angstrom": 1.631}, "Y": {"anions_around": 6.0, "median_bond_angstrom": 2.28}}, "largest_force_left_ev_angstrom": 0.042, "structure_from_learned_potential": {"lattice_angstrom": [[11.828, 0.0, 0.0], [0.0, 11.828, 0.0], [0.0, 0.0, 11.828]], "sites_fractional": [["Si", 0.1174, 0.3285, 0.2414], ["O", 0.3842, 0.569, 0.2916], ["Y", 0.9667, 0.4127, 0.8711], ["O", 0.3792, 0.905, 0.4692], ["Y", 0.6833, 0.0729, 0.5257], ["Si", 0.6607, 0.7391, 0.4436], ["Si", 0.2981, 0.6212, 0.9143], ["O", 0.4452, 0.3984, 0.0958], ["O", 0.4903, 0.319, 0.5826], ["N", 0.1921, 0.7082, 0.961], ["O", 0.6607, 0.6677, 0.5592], ["Si", 0.4539, 0.836, 0.1531], ["Y", 0.2612, 0.9729, 0.3011], ["O", 0.1822, 0.5388, 0.3914], ["O", 0.6593, 0.0203, 0.7052], ["O", 0.9301, 0.3137, 0.7007], ["O", 0.576, 0.6788, 0.3579], ["Y", 0.8171, 0.1547, 0.7539], ["O", 0.0125, 0.4136, 0.263], ["Si", 0.3092, 0.4061, 0.0883], ["O", 0.1744, 0.0945, 0.0324], ["O", 0.3719, 0.119, 0.9457], ["Si", 0.1396, 0.601, 0.0473], ["Si", 0.9246, 0.7701, 0.3903], ["O", 0.5141, 0.623, 0.7227], ["O", 0.959, 0.8814, 0.4608], ["O", 0.2682, 0.2932, 0.024], ["O", 0.1077, 0.0524, 0.2467], ["O", 0.6694, 0.9692, 0.9153], ["O", 0.6592, 0.3792, 0.453], ["Si", 0.0885, 0.7888, 0.2076], ["Si", 0.2934, 0.1603, 0.0482], ["O", 0.3169, 0.8314, 0.1303], ["O", 0.5703, 0.8195, 0.789], ["O", 0.0077, 0.1048, 0.4692], ["Si", 0.0772, 0.5569, 0.4799], ["Si", 0.6905, 0.3095, 0.3374], ["O", 0.6972, 0.2345, 0.62], ["Y", 0.2704, 0.9226, 0.6148], ["O", 0.4155, 0.6881, 0.899], ["N", 0.4642, 0.9193, 0.2668], ["O", 0.1556, 0.8235, 0.3175], ["Si", 0.0874, 0.0207, 0.7762], ["Si", 0.9698, 0.9919, 0.5432], ["O", 0.9952, 0.6591, 0.4284], ["O", 0.908, 0.8262, 0.0173], ["Si", 0.0376, 0.3535, 0.6271], ["Si", 0.5097, 0.6148, 0.2575], ["Si", 0.8357, 0.7791, 0.1232], ["Y", 0.5214, 0.116, 0.2285], ["O", 0.5907, 0.5164, 0.2128], ["Si", 0.1322, 0.1688, 0.4712], ["N", 0.2298, 0.0364, 0.7638], ["O", 0.4807, 0.5331, 0.5277], ["Si", 0.232, 0.8329, 0.0195], ["Si", 0.6279, 0.3446, 0.5824], ["Si", 0.0749, 0.1048, 0.128], ["O", 0.0314, 0.5256, 0.01], ["Si", 0.6458, 0.9499, 0.05], ["O", 0.1088, 0.4277, 0.7259], ["O", 0.6469, 0.0651, 0.1173], ["O", 0.3438, 0.1277, 0.1718], ["O", 0.535, 0.0635, 0.4152], ["O", 0.1179, 0.2586, 0.3642], ["N", 0.267, 0.5267, 0.0232], ["O", 0.0508, 0.9263, 0.8748], ["O", 0.7962, 0.4584, 0.8713], ["O", 0.7566, 0.1969, 0.3875], ["N", 0.0047, 0.4374, 0.5149], ["O", 0.0668, 0.2423, 0.1472], ["O", 0.8189, 0.6489, 0.1364], ["O", 0.8778, 0.3406, 0.0218], ["O", 0.299, 0.9093, 0.9316], ["O", 0.4937, 0.7061, 0.1591], ["Si", 0.755, 0.3541, 0.9519], ["O", 0.6489, 0.4604, 0.6533], ["O", 0.7957, 0.3842, 0.2853], ["Y", 0.8809, 0.4782, 0.1455], ["Y", 0.9226, 0.3098, 0.3953], ["O", 0.1448, 0.6019, 0.5958], ["O", 0.5199, 0.892, 0.0478], ["O", 0.8509, 0.0283, 0.594], ["O", 0.35, 0.3901, 0.4171], ["O", 0.9948, 0.117, 0.7885], ["O", 0.0662, 0.9601, 0.641], ["O", 0.4577, 0.0016, 0.7942], ["O", 0.7268, 0.8597, 0.1238], ["O", 0.7897, 0.7503, 0.3973], ["O", 0.106, 0.6559, 0.1705], ["O", 0.2291, 0.0756, 0.4665], ["Si", 0.2891, 0.4789, 0.3311], ["Si", 0.2088, 0.5162, 0.6829], ["O", 0.7309, 0.2408, 0.884], ["N", 0.2407, 0.3996, 0.2183], ["O", 0.9689, 0.0429, 0.0614], ["N", 0.1108, 0.8708, 0.09], ["Si", 0.4062, 0.418, 0.5383], ["O", 0.2613, 0.5712, 0.7925], ["Si", 0.3364, 0.0193, 0.8575], ["Si", 0.0062, 0.9217, 0.0039], ["Si", 0.461, 0.7377, 0.7754], ["Si", 0.589, 0.9551, 0.8014], ["N", 0.5855, 0.2926, 0.2456], ["O", 0.3026, 0.438, 0.6244], ["O", 0.9438, 0.7973, 0.2457], ["O", 0.121, 0.2503, 0.5824], ["Si", 0.5792, 0.5731, 0.6168], ["O", 0.6113, 0.8688, 0.4601], ["O", 0.6652, 0.3955, 0.0484], ["Si", 0.5713, 0.3956, 0.1493], ["Si", 0.4955, 0.9302, 0.4038], ["O", 0.3607, 0.7938, 0.7033]]}, "structure_after_r2scan": {"lattice_angstrom": [[11.595, -0.11, -0.195], [-0.11, 11.88, 0.388], [-0.195, 0.388, 11.864]], "sites_fractional": [["Si", 0.1158, 0.3217, 0.24], ["O", 0.3867, 0.5683, 0.2862], ["Y", 0.955, 0.4414, 0.8608], ["O", 0.3764, 0.9082, 0.4726], ["Y", 0.6859, 0.0742, 0.5296], ["Si", 0.6675, 0.7339, 0.4465], ["Si", 0.2947, 0.6244, 0.9117], ["O", 0.4456, 0.4078, 0.0865], ["O", 0.4937, 0.3181, 0.5969], ["N", 0.1896, 0.7138, 0.9502], ["O", 0.677, 0.665, 0.5674], ["Si", 0.4552, 0.8379, 0.1562], ["Y", 0.2579, 0.9755, 0.3097], ["O", 0.1803, 0.5315, 0.3842], ["O", 0.6632, 0.0295, 0.713], ["O", 0.9251, 0.3182, 0.7167], ["O", 0.585, 0.6613, 0.3679], ["Y", 0.8011, 0.1627, 0.7767], ["O", 0.0094, 0.4051, 0.2539], ["Si", 0.3065, 0.4082, 0.0887], ["O", 0.1665, 0.1029, 0.0251], ["O", 0.3636, 0.1334, 0.9329], ["Si", 0.1345, 0.6068, 0.0425], ["Si", 0.9325, 0.7669, 0.3839], ["O", 0.5379, 0.6279, 0.7357], ["O", 0.9847, 0.8723, 0.4481], ["O", 0.2655, 0.2997, 0.0223], ["O", 0.1012, 0.0447, 0.2414], ["O", 0.6737, 0.9857, 0.9225], ["O", 0.6487, 0.3812, 0.4529], ["Si", 0.0971, 0.7843, 0.2029], ["Si", 0.2905, 0.1658, 0.0389], ["O", 0.3222, 0.8098, 0.1212], ["O", 0.5766, 0.8275, 0.8058], ["O", 0.9972, 0.098, 0.4719], ["Si", 0.0804, 0.5495, 0.4754], ["Si", 0.6841, 0.3157, 0.3423], ["O", 0.7076, 0.236, 0.6215], ["Y", 0.2709, 0.9215, 0.6189], ["O", 0.4207, 0.6823, 0.9019], ["N", 0.4558, 0.9159, 0.269], ["O", 0.1681, 0.8147, 0.3124], ["Si", 0.0786, 0.0156, 0.7633], ["Si", 0.9642, 0.9723, 0.5338], ["O", 0.9974, 0.6514, 0.4205], ["O", 0.9051, 0.8247, 0.0134], ["Si", 0.0325, 0.348, 0.6356], ["Si", 0.5177, 0.6135, 0.26], ["Si", 0.838, 0.7772, 0.1242], ["Y", 0.5279, 0.1131, 0.2229], ["O", 0.593, 0.5172, 0.2123], ["Si", 0.124, 0.1633, 0.4811], ["N", 0.2236, 0.0395, 0.7545], ["O", 0.4812, 0.538, 0.5474], ["Si", 0.2335, 0.8327, 0.0133], ["Si", 0.6328, 0.3455, 0.5863], ["Si", 0.0695, 0.1045, 0.1216], ["O", 0.0194, 0.5378, 0.0058], ["Si", 0.6537, 0.9595, 0.0581], ["O", 0.1101, 0.4222, 0.729], ["O", 0.6646, 0.0702, 0.125], ["O", 0.3464, 0.1252, 0.1618], ["O", 0.5399, 0.056, 0.4103], ["O", 0.1164, 0.2531, 0.3679], ["N", 0.2587, 0.5298, 0.0231], ["O", 0.0482, 0.927, 0.8722], ["O", 0.7797, 0.4784, 0.867], ["O", 0.7537, 0.2036, 0.3963], ["N", 0.0028, 0.4326, 0.5172], ["O", 0.0651, 0.2392, 0.1459], ["O", 0.8163, 0.6472, 0.139], ["O", 0.8763, 0.3457, 0.0052], ["O", 0.3024, 0.9197, 0.9331], ["O", 0.5146, 0.7165, 0.1668], ["Si", 0.7445, 0.367, 0.9461], ["O", 0.6607, 0.4565, 0.6566], ["O", 0.7917, 0.3923, 0.2899], ["Y", 0.8703, 0.4762, 0.1365], ["Y", 0.9231, 0.309, 0.3971], ["O", 0.1534, 0.5948, 0.5874], ["O", 0.5207, 0.9107, 0.0561], ["O", 0.8339, 0.9769, 0.5647], ["O", 0.3531, 0.3949, 0.4294], ["O", 0.9756, 0.1018, 0.761], ["O", 0.0607, 0.9457, 0.639], ["O", 0.4573, 0.0105, 0.7951], ["O", 0.7327, 0.8622, 0.129], ["O", 0.7948, 0.7554, 0.3949], ["O", 0.1082, 0.6547, 0.1656], ["O", 0.2226, 0.0723, 0.477], ["Si", 0.2907, 0.4761, 0.3307], ["Si", 0.2131, 0.5105, 0.6852], ["O", 0.7035, 0.259, 0.8834], ["N", 0.2445, 0.3933, 0.2211], ["O", 0.9633, 0.0403, 0.0517], ["N", 0.1156, 0.8714, 0.0847], ["Si", 0.4087, 0.4193, 0.5519], ["O", 0.2603, 0.5736, 0.7912], ["Si", 0.3328, 0.0306, 0.8519], ["Si", 0.0047, 0.9223, 0.9994], ["Si", 0.4739, 0.736, 0.7819], ["Si", 0.5898, 0.9631, 0.8096], ["N", 0.5804, 0.2927, 0.2458], ["O", 0.3063, 0.4293, 0.6387], ["O", 0.9493, 0.7943, 0.2391], ["O", 0.1057, 0.242, 0.588], ["Si", 0.5907, 0.5732, 0.6298], ["O", 0.6074, 0.8556, 0.4602], ["O", 0.6728, 0.4052, 0.0554], ["Si", 0.5709, 0.4014, 0.1492], ["Si", 0.4943, 0.9239, 0.4049], ["O", 0.3721, 0.7916, 0.7038]]}, "run_times": ["r²SCAN and HSE06 on the channel's crystal in our DFT code (4 atoms): 11 s on 16 vCPUs (Intel Xeon).", "melt, quench and vibrations of the glass with PET-MAD, 6 runs (112 atoms): 1,981 to 2,638 s each on 4 vCPUs (AMD EPYC).", "r²SCAN relaxation of the glass in our DFT code, 6 runs (112 atoms): 280 to 476 s each on 16 vCPUs (Intel Xeon).", "levels of the glass in our DFT code, once with HSE06 and twice with dielectric-dependent PBE0, 6 runs (112 atoms): 243 to 401 s each on 16 vCPUs (Intel Xeon).", "melt and quench of the insulator on the channel with PET-MAD, 10 runs (303 atoms): 798 to 1,697 s each on 16 vCPUs (AMD EPYC, Intel Xeon).", "r²SCAN relaxation of the stack in our DFT code, 10 runs (393 atoms): 479 to 1,305 s each on 16 vCPUs (Intel Xeon)."]}